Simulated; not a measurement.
{"material": "amorphous Si₅₉N₃₆B₅ at 2.596 g/cm³", "nominal_atomic_percent": {"B": 5.0, "N": 36.0, "Si": 59.0}, "how_its_cells_were_made": "Learned potentials (NEPs) cooled 6 melts of about 100 atoms (starting temperature 3300 to 3900 K) at 7.2 to 34 K/ps, at the stated density. Of several coolings of each, the amorphous one of lowest energy was annealed by the learned potential PET-MAD. The amorphous ones were 5 from NEP89 and 1 from the NEP fitted to PBEsol. VASP, in r²SCAN+rVV10 without spin, then relaxed each glass's atoms at 0 K. Springs hindered gas molecules from forming while it was hot. The density is an input. So fast a quench leaves far more dangling bonds than a real film has, and the composition may really crystallise or unmix.", "cell": "Number 5 of 6. One cell's values scatter about the glass's.", "atoms_in_the_cell": {"B": 5, "N": 35, "Si": 58}, "structure": {"method": "A learned potential's quench, last relaxed in r²SCAN+rVV10 by our DFT code.", "cubic_cell_side_angstrom": 11.16, "positions_angstrom": {"B": [[8.0, 9.48, 8.72], [1.6, 10.61, 1.42], [10.91, 5.96, 8.78], [1.49, 6.86, 8.59], [2.65, 2.08, 10.54]], "N": [[5.13, 0.2, 10.99], [10.56, 9.15, 6.82], [7.77, 0.98, 2.2], [9.79, 1.8, 6.0], [3.04, 2.47, 4.51], [5.03, 1.18, 2.66], [6.14, 2.62, 0.57], [9.29, 10.01, 9.04], [9.65, 5.21, 8.76], [0.55, 0.57, 7.5], [2.46, 0.86, 9.81], [7.4, 3.33, 6.57], [5.83, 10.46, 6.54], [2.01, 3.3, 10.21], [3.92, 9.96, 8.83], [6.73, 1.31, 4.82], [0.04, 7.38, 8.82], [1.1, 9.74, 9.01], [8.55, 10.55, 5.63], [0.86, 2.48, 1.66], [6.77, 10.18, 9.03], [3.82, 10.78, 4.52], [0.21, 10.93, 4.8], [2.14, 9.67, 6.47], [10.53, 3.67, 10.78], [2.72, 7.54, 8.22], [7.97, 0.61, 10.76], [10.84, 0.57, 10.35], [2.74, 10.02, 0.51], [9.05, 2.13, 8.73], [5.67, 8.01, 7.86], [6.37, 10.03, 3.71], [0.28, 3.18, 8.07], [3.29, 1.97, 0.7], [1.16, 5.49, 8.78]], "Si": [[7.46, 7.79, 7.7], [10.38, 8.48, 0.88], [2.57, 5.27, 5.71], [5.09, 4.97, 7.73], [0.21, 2.08, 6.75], [4.36, 5.65, 1.61], [0.58, 10.37, 6.4], [5.22, 9.88, 5.01], [8.41, 2.02, 7.1], [9.27, 0.57, 9.64], [4.11, 3.52, 5.46], [1.17, 5.99, 3.71], [6.05, 5.54, 9.74], [3.08, 8.37, 0.64], [0.97, 9.93, 3.44], [9.27, 3.58, 0.83], [8.94, 5.51, 5.03], [1.58, 3.18, 5.23], [3.55, 1.07, 3.62], [7.71, 1.9, 0.71], [7.11, 4.85, 3.72], [7.89, 5.28, 1.5], [7.32, 5.06, 6.72], [4.89, 1.51, 0.97], [5.03, 7.28, 0.01], [9.74, 0.43, 4.87], [8.59, 7.18, 0.25], [5.48, 6.6, 3.5], [0.96, 3.65, 0.36], [2.5, 9.24, 8.11], [10.52, 2.71, 2.53], [1.14, 7.26, 0.92], [3.61, 10.83, 10.33], [4.23, 7.03, 7.33], [8.93, 7.66, 4.15], [9.01, 8.95, 6.06], [7.19, 0.31, 6.2], [6.85, 8.64, 0.72], [10.98, 7.97, 3.13], [6.67, 10.64, 10.67], [3.89, 3.0, 7.72], [6.51, 0.56, 3.28], [10.74, 9.0, 8.53], [0.96, 0.3, 9.17], [1.8, 3.9, 8.57], [10.12, 3.5, 9.1], [4.23, 7.73, 5.11], [2.12, 1.31, 1.84], [8.27, 6.22, 9.3], [5.96, 4.33, 0.54], [9.46, 0.65, 2.58], [6.42, 3.0, 5.12], [2.01, 5.3, 1.61], [10.83, 4.27, 4.19], [10.91, 10.85, 0.75], [6.91, 8.5, 3.04], [2.72, 9.46, 4.84], [5.46, 9.71, 8.06]]}}, "density": {"method": "It's an input.", "g_per_cm3": 2.6}, "pressure": {"method": "The static pressure at that density, in r²SCAN+rVV10 by our DFT code.", "known_error": "It was within 1.5 GPa of VASP's in 19 films. It depends on the quench, and isn't a prediction of a deposited film's stress.", "gpa": 1.0}, "thermal_conductivity": {"method": "Calculated by the harmonic theory of Allen and Feldman, in r²SCAN+rVV10 without spin, by our plane-wave PAW DFT code. That relaxed the cell's atoms again at its volume, to 0.003 eV/Å, and found its force constants by perturbation theory, at 500 eV and the k-point (¼, ¼, ¼). They were interpolated to 4×4×4 wavevectors. The long-ranged forces of the Born charges are left out in this cell, where the filled and empty levels at that k-point, which may be a defect's, lie within 0.5 eV, and the levels there are smeared by 0.05 eV. A mode's diffusivity sums its couplings to the others by the heat flux, and we gave that sum's delta function a Gaussian's standard deviation of 1.5 meV, which is four spacings of the lower half of the modes. The modes have Bose–Einstein statistics, and the structure is frozen at every temperature. Anharmonicity, the long free paths of sound waves, any electrons' heat and a film's interfaces are left out.", "known_error": "It failed its check, and can read far too low. For 17 films of silicon nitride, silicon and carbon at room temperature, it gave a median 0.7 of the measured value, and 0.4 to 1.0 for eight in ten. It told them apart no better than one constant does. Hydrogenated silicon came out at a third of the measured value, and a bulk diamond-like carbon at under a tenth. Three carbon films read 0.8 to 1.5 at room temperature, and 0.4 to 0.9 at 100 K.", "cautions": ["Some of these results are doubtful; see the notes after them."], "at_300_k_w_per_m_k": 0.904, "along_x_y_and_z_at_300_k_w_per_m_k": [1.12, 0.791, 0.803], "by_temperature_w_per_m_k": {"100 K": 0.425, "150 K": 0.624, "200 K": 0.757, "250 K": 0.844, "300 K": 0.904, "400 K": 0.975, "500 K": 1.01, "600 K": 1.04}, "notes_on_the_results": {"cautions": ["In this cell, halving or doubling the Gaussian changes the value at 100 K by 13%."]}}, "run_times": ["r²SCAN+rVV10 relaxation, perturbation theory and Allen–Feldman sums in our DFT code (98 atoms): 601 s on 16 vCPUs (AMD EPYC)."]}